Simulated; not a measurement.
{"formula": "La2MgS3", "space_group": "P-3m1", "property": "band gap", "method": {"name": "HSE06, without phonons or spin–orbit coupling", "program": "dft", "known_error": "In our tests HSE06 closed several narrow gaps, of up to 0.3 eV, and an optical one of 0.75 eV. A zero can also be false where the real crystal has a lower symmetry."}, "notes": ["The calculation keeps the crystal's symmetry, so it could miss a gap that needs orbitals or charges to order, or atoms to pair."], "values": {"band_gap_eV": 0.0}, "structure": {"cell": {"a": 3.981, "c": 10.077}, "sites": [["La", "2d", "1/3", "2/3", 0.3311], ["Mg", "1a", 0, 0, 0], ["S", "1b", 0, 0, 0.5], ["S", "2d", "1/3", "2/3", 0.861]], "relaxed_in": "r²SCAN", "starting_structure": "a calculated one from the Open Quantum Materials Database"}, "ground_state": {"method": "r²SCAN", "program": "dft", "energy_above_hull_meV_per_atom": 86, "band_gap_eV": 0.0, "magnetic_order": "none"}, "run_times": {"this_property": ["HSE06 single point with band energies (6 atoms, 144 k-points, bands at 9 k-points): 21 s on 16 vCPUs (AMD EPYC)."]}}